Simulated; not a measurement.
{"step": "CH3NC(CH3)(O)NCH3* → CH3NC(CH3)O* + CH3N*", "face": "Ru(10-11)", "about": "Part of a network of reactions for the thermal atomic layer deposition of Ru on itself. The slab was cut from the crystal at rev-vdW-DF2's lattice (a = 2.711, c = 4.276 Å), and is 6.5 Å thick, with its lowest 50% of atoms held. In rev-vdW-DF2 its surface energy is 10% above that of the lowest face that was tried, (0001). In rev-vdW-DF2's tests of this slab with Cl, CO and an adatom, a finer k-mesh than the energies' moved an energy of adsorption by up to 0.02 eV (1.0%), a wider cell (where the site was the same) by 0.008 eV (0.4%), and more held layers by 0.09 eV (4.8%), where the percentages are of those energies' mean size.", "method": "Plane-wave PAW DFT in our DFT code. rev-vdW-DF2 made the structures and vibrations, from starts that learned potentials proposed, and r²SCAN+rVV10, optB88-vdW and RPBE are single points on those structures. optB88-vdW is close kin to rev-vdW-DF2, so their agreement shows little, and RPBE has no dispersion, so it binds large fragments too weakly. A star marks what is adsorbed. Each fragment is alone in its cell on a clean face, where a film that grows is crowded and rough. Energies are electronic, with no zero-point energy unless they say so. The slab is Ru56, with its lowest 28 atoms held, in a cell of 0.93 nm² by 25 Å, with a dipole correction. Its k-mesh is 2×2 shifted for structures and 3×3 for energies, which are extrapolated from a Gaussian smearing of 0.2 eV. Each energy had a search for lower electronic states. rev-vdW-DF2's also tested for a magnet, and the other methods have spin only where it found one. Wavenumbers are with the slab held still, so by the reduced mass the stretch of a bond to one of its atoms is too low, by up to about half where that atom is much the lighter. Reactants and products are each at their lowest found, and apart, from runs that aren't among those timed here. Atoms count as bonded within 1.22 times the sum of their covalent radii plus 0.1 Å, and hollows of different stacking aren't told apart.", "search": "The learned potential PET-MAD began 18 scans and 40 guesses with the bonds half made, and refined the lowest, which it also tried at 24 other places. Another learned potential climbed from 32 copies of the lowest tops. DFT tried 4 of the lowest paths, and a lower one may exist. Moves between sites and conformers are taken to be faster than the step. One calculator jumped between all these structures, which is the likely cause of any warning on its trajectory's energy.", "known_errors": ["Against 15 barriers of small molecules on Ru, Rh, Ir and NiAl, derived from measurements (three are those of functionals that match molecular beams, one of them RPBE), the mean absolute error was 0.41 eV (46% of the mean size) in rev-vdW-DF2, 0.50 (55%) in r²SCAN+rVV10, 0.35 (39%) in optB88-vdW and 0.16 (18%) in RPBE. On average rev-vdW-DF2 put the 7 from the gas 0.56 eV (77%) too low, the 5 splittings on the surface 0.29 eV (31%) too low and the 3 recombinations 0.28 eV (22%) too high. In rev-vdW-DF2, 29 differences between them of over 0.2 eV (0.87 on average) were 58% off, and 86% had the right sign. So rev-vdW-DF2 missed our pass mark (0.2 eV and 25%, with differences under 50% off and 85% right in sign). RPBE met it. Trends between faces are barely tested. No measured case had a halogen, a precursor or a large ligand, or was on Mo or a silicide.", "A random 162 steps were searched again on PET-MAD alone, about three times as hard and from another seed. In rev-vdW-DF2 its top was over 0.1 eV lower (about 14% of a typical barrier) in 24, and that much higher in 11. Only 10 of the lower ones were converged saddles that lead to the products, and those were at most 0.5 eV lower.", "As a test of the program alone, VASP made r²SCAN+rVV10 single points on the same structures for 1099 steps of smaller fragments without spin. Its barriers differed from our DFT code's by a mean 0.004 eV (0.6% of their mean size), and by at most 0.03."], "outcome": "The top is a saddle that was converged on DFT's forces, with a negative curvature along its mode. DFT relaxations from its two sides gave the structures before and after it. Those could stop at 0.05 eV/Å, so either may be a shelf and no true minimum.", "top_above_the_reactants_eV": {"rev-vdW-DF2": 0.52, "r²SCAN+rVV10": 0.54, "optB88-vdW": 0.51, "RPBE": 0.46, "range": "0.08 eV, 16% of their mean size (0.03 eV without RPBE)"}, "reaction_energy_eV": {"rev-vdW-DF2": -1.37, "r²SCAN+rVV10": -1.41, "optB88-vdW": -1.33, "RPBE": -1.51, "range": "0.18 eV, 13% of their mean size (0.08 eV without RPBE)", "signs": "agree"}, "rates": {"about": "By transition-state theory, at kT/h over the highest in free energy of the top and the two sides, with no tunnelling, diffusion or count of equivalent paths. Where two fragments meet, a constant is per site, and is to be multiplied by both coverages. The adsorbate's atoms vibrate harmonically on a rigid slab, with imaginary modes and those under 50 cm⁻¹ raised to that, which understates the entropy of what is loosely bound.", "°C": [200, 300, 400], "forward": {"rev-vdW-DF2_zero_point_change_to_the_top_eV": -0.09, "rev-vdW-DF2_prefactor_over_the_top_at_300_°C_per_s": "2.1e+13", "log10_rate_constant_per_s": {"rev-vdW-DF2": [8.7, 9.6, 10.2], "r²SCAN+rVV10": [8.4, 9.3, 10.0], "optB88-vdW": [8.7, 9.6, 10.2], "RPBE": [9.3, 10.1, 10.6], "range": [0.9, 0.8, 0.6], "range_without_RPBE": [0.3, 0.3, 0.2]}}, "backward": {"rev-vdW-DF2_zero_point_change_to_the_top_eV": -0.03, "rev-vdW-DF2_prefactor_over_the_top_at_300_°C_per_s": "1.6e+12", "log10_rate_constant_per_s": {"rev-vdW-DF2": [-7.6, -4.1, -1.7], "r²SCAN+rVV10": [-8.2, -4.7, -2.2], "optB88-vdW": [-7.1, -3.7, -1.4], "RPBE": [-8.4, -4.8, -2.3], "range": [1.3, 1.1, 0.9], "range_without_RPBE": [1.1, 1.0, 0.8]}}}, "in_rev-vdW-DF2": {"apart": {"CH3NC(CH3)(O)NCH3*": "N to 2 Ru (×2); O to 2 Ru", "CH3N*": "N to 3 Ru", "CH3NC(CH3)O*": "N to 2 Ru; C to 1 Ru; O to 2 Ru"}, "along_the_path": {"before": {"eV_against_the_top_on_the_structures_mesh": -0.27, "parting_N5–C6_Å": 1.55, "bonded": "N to 2 Ru (×2); O to 1 Ru"}, "top": {"eV_against_the_top_on_the_structures_mesh": 0.0, "parting_N5–C6_Å": 2.02, "bonded": "N to 2 Ru (×2); O to 1 Ru"}, "after": {"eV_against_the_top_on_the_structures_mesh": -1.41, "parting_N5–C6_Å": 3.9, "bonded": "N to 4 Ru; O to 1 Ru; N to 2 Ru"}}, "at_the_top": {"bonds_to_the_slab_Å": {"N5–Ru(s)": [1.99, 2.08], "O11–Ru(s)": [2.04], "N12–Ru(s)": [2.1, 2.21]}, "own_bonds_Å": {"C1–N5": 1.45, "C6–C7": 1.51, "C6–O11": 1.29, "C6–N12": 1.45, "N12–C13": 1.47}, "bader_charge_e": -1.06, "bader_charges_e": {"C1": 0.31, "N5": -0.9, "C6": 1.11, "C7": 0.03, "O11": -1.1, "N12": -0.96, "C13": 0.31}, "work_function_eV": {"clean": 5.2, "with_it": 3.95}, "d_band_centre_of_the_bonded_atoms_when_clean_eV": -1.38, "largest_move_of_a_slab_atom_Å": 0.15, "wavenumbers_cm-1": "378i 108 123 139 170 202 209 225 244 265 292 306 352 375 394 433 545 569 579 734 957 985 1014 1039 1054 1060 1067 1089 1156 1330 1348 1353 1365 1388 1396 1401 1425 1433 1444 2734 2776 2901 2924 2944 2945 2982 3026 3063", "structure_Å": "C1 0.00 0.00 2.56; H2 -0.21 -0.77 3.32; H3 0.97 -0.24 2.07; H4 0.13 0.97 3.07; N5 -1.07 0.05 1.58; C6 -2.78 0.86 2.28; C7 -2.74 0.72 3.78; H8 -3.63 1.23 4.21; H9 -2.81 -0.35 4.03; H10 -1.85 1.15 4.25; O11 -3.66 0.11 1.71; N12 -2.50 2.14 1.66; C13 -2.04 3.18 2.59; H14 -1.10 2.92 3.10; H15 -2.82 3.42 3.34; H16 -1.88 4.14 2.04; Ru(s) -1.23 -1.28 0.10; Ru(s) -1.21 1.53 0.13; Ru(s) -3.52 0.09 -0.32; Ru(s) -3.46 2.80 -0.21"}}, "run_times": ["a search for a fragment's poses with the learned potential PET-MAD (72 atoms): 847 s on 16 vCPUs (Intel Xeon).", "a search for a step's saddles with the learned potential PET-MAD (72 atoms): 409 s on 16 vCPUs (AMD EPYC).", "rev-vdW-DF2 search for a saddle and its ends in our DFT code, with the learned potential PET-MAD choosing the steps, 2 runs (72 atoms): 742 to 1,046 s each on 16 vCPUs (Intel Xeon).", "rev-vdW-DF2 relaxation of a slab in our DFT code (56 atoms): 27 s on 16 vCPUs (AMD EPYC).", "rev-vdW-DF2 single point on a slab in our DFT code, with a search for lower electronic states, 3 runs (56 to 72 atoms): 19 to 386 s each on 16 vCPUs (AMD EPYC, Intel Xeon).", "r²SCAN+rVV10 single point on a slab in our DFT code, with a search for lower electronic states, 2 runs (56 to 72 atoms): 107 to 134 s each on 16 vCPUs (AMD EPYC).", "optB88-vdW single point on a slab in our DFT code, with a search for lower electronic states, 2 runs (56 to 72 atoms): 47 to 68 s each on 16 vCPUs (AMD EPYC, Intel Xeon).", "RPBE single point on a slab in our DFT code, with a search for lower electronic states, 2 runs (56 to 72 atoms): 29 to 38 s each on 16 vCPUs (AMD EPYC).", "searches for saddles and their ends with a learned potential, and not DFT (72 atoms): 17 s on one shared H100.", "rev-vdW-DF2 force constants of an adsorbate by finite differences in our DFT code, 3 runs (72 atoms): 428 to 524 s each on 16 vCPUs (AMD EPYC)."]}